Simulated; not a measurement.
{"material": "amorphous B₅₁Al₂₉Si₂₀ oxide", "nominal_atomic_percent": {"Al": 11.15, "B": 19.62, "O": 61.54, "Si": 7.69}, "how_its_cells_were_made": "The learned potential PET-MAD-S 1.6 cooled 6 melts of about 99 atoms (starting temperature 3500 to 4300 K) at 95 to 120 K/ps, with its pressure corrected to DFT's, to 45% of their starting temperature, and then to 300 K in a few ps. VASP, in r²SCAN+rVV10 without spin, then relaxed each glass's atoms and volume at 0 K. Springs kept the hot anions from pairing. So fast a quench leaves more disorder than a real glass has, and the composition may really crystallise or unmix.", "cell": "Number 6 of 6. One cell's values scatter about the glass's.", "atoms_in_the_cell": {"Al": 11, "B": 19, "O": 61, "Si": 8}, "structure": {"method": "A learned potential's quench, last relaxed in r²SCAN+rVV10 by our DFT code.", "cubic_cell_side_angstrom": 10.877, "positions_angstrom": {"Al": [[0.35, 10.31, 2.18], [2.09, 7.31, 6.42], [9.67, 3.56, 2.21], [0.02, 0.03, 9.86], [7.23, 0.47, 6.35], [1.6, 2.79, 5.03], [7.71, 1.94, 4.2], [6.15, 3.48, 6.03], [1.39, 7.8, 3.81], [3.37, 8.38, 9.98], [8.9, 9.15, 0.21]], "B": [[1.26, 2.02, 2.58], [8.64, 4.32, 4.98], [6.3, 9.38, 4.65], [3.52, 3.22, 2.74], [8.15, 10.7, 8.95], [5.49, 0.61, 0.04], [5.32, 9.29, 1.11], [10.36, 9.8, 7.68], [9.75, 7.41, 8.72], [9.62, 5.01, 9.0], [1.4, 7.16, 0.42], [7.36, 8.84, 2.48], [3.27, 6.12, 8.54], [4.05, 0.16, 8.78], [8.28, 6.36, 10.43], [2.43, 4.0, 9.52], [5.86, 5.53, 4.17], [2.04, 9.68, 8.04], [10.66, 6.14, 1.97]], "O": [[8.53, 8.77, 1.82], [10.45, 10.05, 0.45], [6.18, 8.53, 1.84], [5.72, 4.25, 4.51], [6.47, 1.83, 5.47], [1.03, 4.44, 5.1], [3.91, 7.08, 2.73], [6.5, 9.89, 5.87], [0.61, 7.1, 5.41], [5.56, 10.65, 1.1], [8.69, 0.88, 5.27], [3.18, 5.14, 9.49], [1.29, 8.93, 2.6], [2.48, 2.43, 3.34], [4.67, 2.65, 2.35], [7.39, 0.44, 8.05], [1.4, 3.93, 10.45], [10.33, 10.62, 3.65], [4.99, 0.22, 9.71], [10.22, 3.82, 8.92], [7.81, 10.14, 10.13], [2.74, 2.96, 8.71], [8.51, 5.2, 9.81], [7.37, 9.17, 3.81], [2.57, 5.99, 7.36], [7.13, 1.63, 2.62], [1.27, 0.9, 1.88], [9.84, 3.04, 0.56], [0.25, 2.86, 2.87], [9.56, 10.64, 8.67], [0.83, 10.17, 8.42], [8.69, 3.42, 3.86], [5.28, 6.53, 4.93], [7.84, 4.08, 6.02], [2.96, 2.69, 6.04], [5.92, 1.89, 0.2], [1.66, 8.08, 10.36], [0.55, 6.29, 3.18], [0.45, 1.53, 5.34], [7.43, 6.46, 0.58], [2.19, 8.9, 7.02], [3.22, 4.54, 2.58], [9.66, 5.28, 2.02], [10.34, 10.13, 6.34], [3.11, 9.95, 8.96], [2.87, 7.67, 4.84], [2.38, 6.33, 0.89], [10.11, 8.42, 7.95], [5.11, 3.36, 7.39], [0.11, 6.9, 0.88], [5.01, 9.07, 4.25], [0.49, 1.61, 9.84], [8.96, 7.56, 9.95], [6.55, 5.95, 3.03], [9.44, 5.44, 4.92], [10.11, 6.14, 8.37], [3.95, 7.26, 8.84], [4.31, 8.73, 0.45], [6.96, 3.92, 1.44], [3.89, 0.93, 7.71], [4.99, 5.56, 0.91]], "Si": [[6.16, 2.5, 1.69], [10.27, 0.34, 5.13], [3.64, 5.86, 1.73], [0.01, 3.07, 10.23], [6.5, 5.48, 1.48], [0.13, 5.66, 4.74], [3.7, 2.57, 7.44], [4.37, 7.62, 4.17]]}}, "density": {"method": "The volume that VASP's r²SCAN+rVV10 gave after the learned potential's quench.", "known_error": "It was 4% from the measured density (root mean square) in 45 oxide glasses and dense films.", "g_per_cm3": 2.2}, "thermal_conductivity": {"method": "Calculated by the harmonic theory of Allen and Feldman, in r²SCAN+rVV10 without spin, by our plane-wave PAW DFT code. That relaxed the cell's atoms again at its volume, to 0.003 eV/Å, and found its force constants by perturbation theory, at 500 eV and Γ. They were interpolated to 4×4×4 wavevectors, with the long-ranged forces of the Born charges. A mode's diffusivity sums its couplings to the others by the heat flux, and we gave that sum's delta function a Gaussian's standard deviation of 1.8 meV, which is four spacings of the lower half of the modes. The modes have Bose–Einstein statistics, and the structure is frozen at every temperature. Anharmonicity, the long free paths of sound waves, any electrons' heat and a film's interfaces are left out.", "known_error": "It usually reads low, and it failed its check on films. For about 55 bulk oxide glasses at room temperature, it gave a median 0.8 of the measured value, and 0.65 to 1.1 for eight in ten. About a quarter of those were measured as diffusivities, which we multiplied by our own heat capacities. For 19 oxide and nitride films the median was 0.8 too, but that range was 0.5 to 1.6, and it predicted the changes between one laboratory's films no better than assuming none. In–Zn and In–Ga–Zn oxides read 0.45 to 0.75, and no oxide of Hf or Zr could be checked. Other temperatures are nearly unchecked, and the cold values can be much lower still, as Si₃N₄'s was at 100 K.", "cautions": ["Some of these results are doubtful; see the notes after them."], "at_300_k_w_per_m_k": 0.741, "along_x_y_and_z_at_300_k_w_per_m_k": [0.668, 0.794, 0.759], "by_temperature_w_per_m_k": {"100 K": 0.383, "150 K": 0.517, "200 K": 0.613, "250 K": 0.685, "300 K": 0.741, "400 K": 0.82, "500 K": 0.873, "600 K": 0.909}, "notes_on_the_results": {"cautions": ["In this cell, some interpolated modes away from Γ are imaginary, and are left out."]}}, "dielectric_response": {"method": "Perturbation theory in r²SCAN+rVV10 by our DFT code, on a shifted 2×2×2 mesh, with the ions' part from the harmonic modes at Γ. One soft mode can dominate that part in a cell.", "known_error": "These weren't themselves checked against measurements. In 356 oxide cells both constants were a median 2% above those of a method in VASP, whose static constant erred by about 25% against measured oxides. That one was 1.6 to 1.8 times too high for five of nine films with much La or Zr, and only 0.4 to 0.6 of the four highest measured constants, those of Nb₂O₅, SrTa₂O₆, LaLuO₃ and a bismuth borate.", "electronic_dielectric_constant": 2.27, "static_dielectric_constant": 4.55, "mean_born_charges_e": {"Al": 2.68, "B": 2.22, "O": -1.59, "Si": 3.21}}, "run_times": ["r²SCAN+rVV10 relaxation, perturbation theory with a field and Allen–Feldman sums in our DFT code (99 atoms): 376 s on 16 vCPUs (AMD EPYC)."]}